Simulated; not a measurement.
{"what": "The passage of one In atom through monolayer h-BN with a single B vacancy.", "series": ["Metals through monolayer h-BN with a single B vacancy (the metal changes)", "In through monolayer h-BN with a single B vacancy, under biaxial tension (the strain changes)", "In through openings in monolayer h-BN (the opening changes)"], "method": "Plane-wave PAW DFT in our DFT code, with a smooth cutoff about 510 eV, Gaussian smearing of 0.01 eV, a dipole correction and a search for lower electronic states at each minimum and top. Structures, and every value that names no other method, are from r²SCAN+rVV10 on Γ alone, at its own lattice constant. The values of HSE06+rVV10, rev-vdW-DF2, RPBE are single points at those structures, and not their own minima or saddles. HSE06's rVV10 has our DFT code's own fitted damping. RPBE has no dispersion. The periodic cell is neutral, with one guest, and the sheet free-standing, with no substrate, metal film or field. Energies are static, with no zero-point or thermal terms, and with collinear spin and no spin–orbit coupling.", "search": "The learned potential PET-MAD-S 1.6 proposed the structures: it dropped the atom on up to ten spots of each face (or of one, where they're alike) and put it at 16 random places in the sheet, all within 2.3 Å of the defect's middle, and relaxed 6 ways through, of which 1 had its minima relaxed in DFT. The minima and tops given here were then relaxed in r²SCAN+rVV10, with every atom free and the cell fixed, the tops by a climbing elastic band. The atom was also dropped into the widest channel in r²SCAN+rVV10 itself. The path is the lowest over all those hops, which may be joined through copies by symmetry. Hops that looked far lower than the highest weren't climbed. No path was tried on which the atom stays behind in place of one of the sheet's, so a lower route may exist.", "lab_check": "The barriers are unchecked, as we found no measured one for a metal's passage through a known opening. Against related measurements, mostly on supported sheets or bulk crystals, r²SCAN+rVV10 missed two of our marks. Taking a top under the free atom's energy plus 0.3 eV as passable, it gave 4 of 5 reported outcomes (3 of them inferred with DFT's help), but not the only one that was blocked, Au at bilayer silica. For K on graphene it gave a binding 46% (0.46 eV) stronger, and a height just over 7% lower, than those on graphite, against marks of 25% and 7%. It met our marks on 6 bond lengths in graphene's holes (1.2% off on average; 4 are EXAFS fits of N-doped carbon powders) and on adatoms' sites and magnetism (5 of 6 right, but not Co's site).", "known_errors": "The search can miss a lower path or minimum. A second one, with other random starts and twice the effort, moved 5 of 58 random cases' barriers by over 0.1 eV: one down by 0.4 eV (53%), and four up by 8 to 14%. Another learned potential led DFT to a barrier over 0.1 eV lower in 2 of 27 (by 4 to 5%), and to such a deeper minimum in 1 of 28 (by 7% of its binding). Cells about twice as large moved 10 barriers by 0.05 eV on average (1.5% of their mean, but 45% of the smallest), and their binding energies by up to 7%, though the cases that depend most on the k-mesh weren't among them. In 4 cases VASP, on the same structures, differed by up to 0.02 eV in the barrier (at most 8%) and up to 0.13 eV in the binding energy (29% of that one).", "definitions": "A minimum counts if the guest has pulled none of the sheet's atoms from its place and lies within 3.1 Å of the defect's axis, or else only where no other was found. A landing is the lowest such one that an atom dropped from that side relaxed into, which can lie within the sheet, or at which the proposed paths stopped at over 0.5 Å from the middle on that side, if the way from there has the same top. A barrier is the path's top over that landing, so it leaves out the energy to get away again afterwards. The binding energy is the free atom's and the empty sheet's, less that of the deepest minimum that counts, which needn't lie on the path. A height is over the sheet's middle plane, as that lies about the atom. The solid metal is tetragonal In.", "empty_sheet": {"cell": "N36B35", "unstrained_lattice_constant_A": 2.499, "faces_are_alike": true, "widest_straight_channel_radius_to_the_nuclei_A": 1.56, "buckling_A": 0.51, "cell_moment_muB": {"r²SCAN+rVV10": 1.0, "HSE06+rVV10": 1.0, "rev-vdW-DF2": 1.0, "RPBE": 1.0}, "highest_filled_and_lowest_empty_level_from_the_upper_vacuum_eV": {"r²SCAN+rVV10": [-6.07, -4.8], "HSE06+rVV10": [-6.62, -4.47]}, "about": "This is the lowest form that was found from starts near the plain cut. One whose atoms have hopped to other sites could be lower.", "largest_move_as_the_opening_relaxed_A": 0.3}, "free_atom_moment_muB": {"r²SCAN+rVV10": 1.0, "HSE06+rVV10": 1.0, "rev-vdW-DF2": 1.0, "RPBE": 1.0}, "outcome": "In r²SCAN+rVV10 the opening holds the atom 5.6 eV more tightly than the perfect sheet does, so getting away costs more than passing.", "energies": {"barrier_from_above_eV": {"r²SCAN+rVV10": 1.19, "HSE06+rVV10": 1.13, "rev-vdW-DF2": 1.35, "RPBE": 1.46}, "binding_energy_eV": {"r²SCAN+rVV10": 5.9, "HSE06+rVV10": 6.24, "rev-vdW-DF2": 5.81, "RPBE": 5.18}, "top_over_the_free_atom_eV": {"r²SCAN+rVV10": -4.71, "HSE06+rVV10": -5.11, "rev-vdW-DF2": -4.46, "RPBE": -3.72}, "deepest_minimum_over_the_solid_metal_eV": {"r²SCAN+rVV10": -3.25}, "top_over_the_solid_metal_eV": {"r²SCAN+rVV10": -2.06}, "deepest_minimum_over_an_adatom_on_the_perfect_sheet_eV": {"r²SCAN+rVV10": -5.58, "HSE06+rVV10": -5.94, "rev-vdW-DF2": -5.52, "RPBE": -5.29}, "top_over_an_adatom_on_the_perfect_sheet_eV": {"r²SCAN+rVV10": -4.38, "HSE06+rVV10": -4.81, "rev-vdW-DF2": -4.17, "RPBE": -3.83}}, "agreement": {"barrier_from_above": "The 4 functionals span 0.33 eV (28% of r²SCAN+rVV10's value), and agree on the sign.", "binding_energy": "The 4 functionals span 1.06 eV (18% of r²SCAN+rVV10's value), and agree on the sign.", "top_over_the_free_atom": "The 4 functionals span 1.39 eV (30% of r²SCAN+rVV10's value), and agree on the sign."}, "rates": {"about": "log₁₀ of the passages a second of an atom at the upper landing, by Arrhenius's law with an assumed, and not calculated, attempt frequency of 10¹³ per second. It leaves out getting away on the far side, and the atom's leaving by easier ways.", "at_100_C": {"r²SCAN+rVV10": -3.1, "HSE06+rVV10": -2.3, "rev-vdW-DF2": -5.2, "RPBE": -6.7, "spread_in_decades": 4.5}, "at_400_C": {"r²SCAN+rVV10": 4.1, "HSE06+rVV10": 4.5, "rev-vdW-DF2": 2.9, "RPBE": 2.1, "spread_in_decades": 2.5}}, "landing_from_above": {"height_A": 1.23, "nearest_neighbours_A": {"N": [1.98, 1.98, 1.98]}, "guest_hirshfeld_moment_muB": 0.0, "guest_bader_charge_e": 1.59, "largest_move_of_a_sheet_atom_A": 1.28, "cell_moment_muB": {"r²SCAN+rVV10": 0.0, "HSE06+rVV10": 0.0, "rev-vdW-DF2": 0.0, "RPBE": 0.0}, "highest_filled_and_lowest_empty_level_from_the_upper_vacuum_eV": {"r²SCAN+rVV10": [-5.54, -3.5], "HSE06+rVV10": [-6.07, -3.31]}}, "top_of_the_path": {"height_A": -0.12, "nearest_neighbours_A": {"N": [1.94, 1.94, 1.94]}, "guest_hirshfeld_moment_muB": 0.0, "guest_bader_charge_e": 1.61, "largest_move_of_a_sheet_atom_A": 0.93, "cell_moment_muB": {"r²SCAN+rVV10": 0.0, "HSE06+rVV10": 0.0, "rev-vdW-DF2": 0.0, "RPBE": 0.0}, "highest_filled_and_lowest_empty_level_from_the_upper_vacuum_eV": {"r²SCAN+rVV10": [-6.14, -1.91], "HSE06+rVV10": [-6.69, -1.81]}, "energy_of_bending_the_sheet_alone_eV": 1.46}, "path": {"about": "From above to below, in r²SCAN+rVV10. Energies count from the landing from above, and the images' include the smearing's entropy.", "steps": [{"minimum_eV": 0.0, "height_A": 1.23, "nearest_neighbours_A": {"N": [1.98, 1.98, 1.98]}}, {"hop": "climbed", "top_eV": 1.19, "images_height_A": [1.23, 1.13, -0.12, -0.91, -1.14, -1.23, -1.23], "images_eV": [0.0, 0.29, 1.19, 0.89, 0.57, 0.13, 0.0], "images_cell_moment_muB": [0, 0, 0, 0, 0, 0, 0]}, {"minimum_eV": 0.0, "height_A": -1.23, "nearest_neighbours_A": {"N": [1.98, 1.98, 1.98]}}], "crosses_this_far_from_the_axis_A": 0.0}, "structures": {"about": "Cartesian positions in Å, from r²SCAN+rVV10, of the guest and of 24 of the sheet's atoms about its way.", "cell": [[14.996, 0.0, 0.0], [-7.498, 12.987, 0.0], [0.0, 0.0, 14.0]], "empty": ["N 1.34 -0.78 0.00", "B -1.26 2.16 0.10", "N 0.02 1.59 0.26", "N -1.25 3.62 0.09", "B 1.22 -2.18 0.00", "N 2.50 -2.89 0.01", "B 2.50 0.03 0.00", "N 3.75 -0.72 -0.01", "B 1.28 2.18 0.10", "N 2.52 1.46 0.01", "B 0.00 4.34 0.08", "N 1.26 3.63 0.08", "B 3.74 -2.16 0.00", "B 3.76 2.18 0.00", "N -3.76 -0.73 -0.09", "B -3.75 -2.17 -0.08", "N -2.51 -2.91 -0.08", "B -2.50 0.01 -0.10", "N -1.37 -0.81 -0.26", "B -3.75 2.16 0.00", "N -2.50 1.44 0.00", "B 0.00 -4.35 0.00", "B -1.25 -2.20 -0.10", "N -0.01 -2.91 -0.02"], "landing_from_above": ["In 0.00 0.00 1.81", "N 1.57 -0.91 1.01", "B -1.27 2.27 0.53", "N 0.00 1.81 1.01", "N -1.26 3.64 0.06", "B 1.33 -2.23 0.53", "N 2.52 -2.91 0.06", "B 2.60 -0.04 0.54", "N 3.78 -0.72 0.07", "B 1.27 2.27 0.54", "N 2.51 1.45 0.49", "B 0.00 4.34 -0.05", "N 1.26 3.64 0.06", "B 3.76 -2.17 -0.04", "B 3.74 2.16 0.16", "N -3.78 -0.72 0.04", "B -3.76 -2.17 -0.06", "N -2.52 -2.91 0.04", "B -2.60 -0.04 0.52", "N -1.57 -0.91 1.00", "B -3.74 2.16 0.14", "N -2.51 1.45 0.48", "B 0.00 -4.32 0.14", "B -1.33 -2.23 0.52", "N 0.00 -2.89 0.48"], "top_of_the_path": ["In 0.01 0.01 0.07", "N 1.48 -0.97 0.90", "B -1.29 2.27 0.28", "N -0.10 1.76 0.89", "N -1.27 3.68 0.04", "B 1.32 -2.25 0.28", "N 2.55 -2.94 0.04", "B 2.59 -0.08 0.70", "N 3.81 -0.75 0.37", "B 1.23 2.28 0.70", "N 2.48 1.43 0.67", "B 0.00 4.37 0.14", "N 1.26 3.67 0.37", "B 3.78 -2.19 0.14", "B 3.73 2.15 0.42", "N -3.80 -0.73 -0.29", "B -3.77 -2.18 -0.28", "N -2.53 -2.93 -0.29", "B -2.57 -0.02 -0.43", "N -1.46 -0.84 -0.85", "B -3.73 2.16 -0.14", "N -2.47 1.43 -0.11", "B 0.00 -4.31 -0.14", "B -1.30 -2.21 -0.43", "N 0.01 -2.85 -0.11"]}, "run_times": ["relaxation with r²SCAN+rVV10 in our DFT code (2 atoms): 4 s on 8 vCPUs (AMD EPYC).", "starting structures, relaxed by the learned potential PET-MAD-S 1.6 (71 atoms): 75 s on 4 vCPUs (AMD EPYC).", "r²SCAN+rVV10 relaxations in our DFT code, with searches for lower electronic states, 17 runs (71 to 72 atoms): 71 to 225 s each on 16 vCPUs (AMD EPYC, Intel Xeon).", "a search for resting places and paths, by the learned potential PET-MAD-S 1.6 (72 atoms): 333 s on 8 vCPUs (Intel Xeon).", "r²SCAN+rVV10 climbing elastic band in our DFT code, with a search for lower electronic states at its top (72 atoms): 188 s on 16 vCPUs (AMD EPYC).", "single points in our DFT code, with searches for lower electronic states, by r²SCAN+rVV10, rev-vdW-DF2, RPBE, 4 runs (1 to 72 atoms): 66 to 274 s each on 16 vCPUs (AMD EPYC, Intel Xeon).", "HSE06+rVV10 single point in our DFT code, started from r²SCAN+rVV10's, with searches for lower electronic states, 4 runs (1 to 72 atoms): 17 to 37 s each on one H200.", "single points in our DFT code, with searches for lower electronic states, by r²SCAN+rVV10 (71 atoms): 68 s on 16 vCPUs (AMD EPYC).", "r²SCAN+rVV10 relaxation of the solid metal in our DFT code (1 atoms): 18 s on 8 vCPUs (AMD EPYC)."]}